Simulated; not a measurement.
{"formula": "La4Y3ScS8", "space_group": "R-3m", "property": "electric field gradients and quadrupole couplings", "method": {"name": "r²SCAN", "program": "dft", "known_error": "In our tests on 74 crystals, 83 quadrupole couplings of various elements lay typically 10% from the measured ones, and within 25% four times in five, though small ones can be far off."}, "notes": ["The gradients are for atoms at rest. Vzz is the tensor's principal value of largest size. A coupling is the size of eQVzz/h, for the isotope's tabulated quadrupole moment Q (Stone, IAEA, INDC(NDS)-0833, 2021). A site's number counts its element's sites in the structure's order."], "caution": "Some of these results are doubtful; see the notes after them.", "structure": {"cell": {"a": 7.935, "c": 20.061}, "sites": [["La", "3a", 0, 0, 0], ["La", "9e", 0.5, 0, 0], ["Y", "9d", 0.5, 0, 0.5], ["Sc", "3b", 0, 0, 0.5], ["S", "6c", 0, 0, 0.2427], ["S", "18h", 0.1626, 0.8374, 0.5743]], "relaxed_in": "r²SCAN", "starting_structure": "a calculated one from the Alexandria database"}, "values": {"sites": {"La1": {"Vzz_1e21_V_per_m2": -3.05, "asymmetry": 0.0, "isotope": "139La", "quadrupole_coupling_size_MHz": 15.2, "highest_NQR_line_MHz": 3.25}, "La2": {"Vzz_1e21_V_per_m2": -4.23, "asymmetry": 0.17, "isotope": "139La", "quadrupole_coupling_size_MHz": 21.1, "highest_NQR_line_MHz": 4.51}, "Y": {"Vzz_1e21_V_per_m2": 0.75, "asymmetry": 0.38}, "Sc": {"Vzz_1e21_V_per_m2": -0.06, "asymmetry": 0.0, "Vzz_axis": "along c", "isotope": "45Sc", "quadrupole_coupling_size_MHz": 0.333, "highest_NQR_line_MHz": 0.071}, "S1": {"Vzz_1e21_V_per_m2": 0.06, "asymmetry": 0.0, "isotope": "33S", "quadrupole_coupling_size_MHz": 0.105, "highest_NQR_line_MHz": 0.053}, "S2": {"Vzz_1e21_V_per_m2": 1.27, "asymmetry": 0.02, "isotope": "33S", "quadrupole_coupling_size_MHz": 2.13, "highest_NQR_line_MHz": 1.06}}}, "ground_state": {"method": "r²SCAN", "program": "dft", "energy_above_hull_meV_per_atom": 17, "magnetic_order": "none"}, "notes_on_the_results": {"notes": ["At La1, La2, Y, S1 and S2, a coarser mesh of k-points may change the gradient by up to a quarter, or by 0.04 × 10²¹ V/m² where it is small."]}, "run_times": {"this_property": ["r²SCAN single point with electric field gradients, 2 runs (16 atoms): 8 s (320 k-points) and 16 s (8×8×8 k-mesh) on 16 vCPUs (AMD EPYC)."]}}